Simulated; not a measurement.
{"formula": "RbLuF4", "space_group": "Cmcm", "property": "effective masses", "method": {"name": "r²SCAN without spin–orbit coupling or phonons, as the bare bands' conductivity masses, averaged over each edge's carriers at 300 K", "program": "The DFT code and BoltzTraP2 26.3.1", "known_error": "We have no test on bands as narrow as its holes', whose masses depend strongly on the functional, and whose real carriers often hop as small polarons, while in our tests the electrons' masses of 12 semiconductors were 8% off HSE06's."}, "notes": ["A carrier's mass is the harmonic mean over directions.", "The distance to the next band is the least at one k-point, among the states within 0.1 eV of the edge.", "A density-of-states mass gives the effective density of states at 300 K, and can lie under the conductivity mass where a band isn't parabolic.", "Spin–orbit coupling on its heavy atoms can change the masses markedly.", "r²SCAN puts lutetium's filled 4f level too high, so it may form the valence top here or mix into it, where a real crystal's doesn't.", "Values are capped at 50 mₑ. A heavier mass is only rough, and the interpolation's noise can make it far too light.", "The remaining notes are on the crystal's structure and ground state.", "r²SCAN puts Lu's filled 4f levels above fluorine's 2p band, so a fluoride's gap can be too narrow in r²SCAN. In our tests two Lu fluorides' gaps lay 1.2 to 1.3 eV under those with Y in place of Lu, against 0.2 to 0.3 in HSE06.", "The gap of a halide in r²SCAN is typically 25 to 35% too narrow, by our tests."], "caution": "The crystal's structure or ground state is in some doubt; see the notes after the results.", "values": {"electron_mass_mₑ": 0.57, "electron_masses_by_direction_mₑ": {"along a": 0.57, "along b": 0.58, "along c": 0.58}, "electron_density_of_states_mass_mₑ": 0.57, "effective_density_of_conduction_states_at_300_K_per_cm3": 1.1e+19, "conduction_bottom_at": "Γ", "distance_to_the_next_conduction_band_eV": 1.68, "hole_mass_mₑ": 34, "hole_masses_by_direction_mₑ": {"along a": 25, "along b": 29, "along c": "over 50"}, "hole_density_of_states_mass_mₑ": 23, "effective_density_of_valence_states_at_300_K_per_cm3": 2.8e+21, "valence_top_at": "Γ", "distance_to_the_next_valence_band_eV": 0.0}, "structure": {"cell": {"a": 4.297, "b": 13.196, "c": 8.297}, "sites": [["Rb", "4c", 0, 0.2688, 0.25], ["Lu", "4a", 0, 0, 0], ["F", "4b", 0, 0.5, 0], ["F", "4c", 0, 0.0429, 0.25], ["F", "8f", 0, 0.1545, 0.5579]], "relaxed_in": "r²SCAN", "starting_structure": "a calculated one, made by putting other elements into a structure from the Materials Project or the Crystallography Open Database and relaxing it with the learned potential PET-OMat"}, "ground_state": {"method": "r²SCAN", "program": "dft", "energy_above_hull_meV_per_atom": 53, "magnetic_order": "none"}, "notes_on_the_results": {"notes": ["Holes, whose edge lies at Γ: 25.1 mₑ along a, 28.6 along b and 76 along c, with a harmonic mean of 34.1. Their density-of-states mass, with all bands and valleys, is 23.1 mₑ. At the edge's own wavevector, the next band lies 0.01 eV lower. Among the states within 0.1 eV of the edge, that vertical distance falls to zero.", "The remaining notes are on the crystal's structure and ground state.", "Another structure of this formula, one built by analogy with a form of RbCeF₄, in space group Pnma, lies 18 meV per atom below the crystal."]}, "run_times": {"this_property": ["r²SCAN single point with band energies (12 atoms, 48 k-points, bands at 56 k-points): 13 s on 4 vCPUs (AMD EPYC).", "r²SCAN single point with band energies, 4 runs (12 atoms, 48 k-points): from 6 s (bands at 80 k-points) to 17 s (bands at 320 k-points) on 16 vCPUs (Intel Xeon), summing to 48 s.", "BoltzTraP2, band interpolation and Boltzmann transport (12 atoms, 10 bands, 222 irreducible k-points): 6 s on 4 vCPUs (AMD EPYC).", "Together these used 14 vCPU-minutes."]}}